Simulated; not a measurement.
{"material": "amorphous SiO₂/largely crystalline HfO₂ with an oxide layer of 50% Sc and 50% V", "family": "dipole layers between amorphous silica and largely crystalline hafnia", "design": {"dopant": "Sc", "codopant": "V", "share": 50}, "added_cations_1e14_per_cm2": {"Sc": 3.63, "V": 3.63}, "method": "Learned potentials made this structure. NEP89 quenched the two films, and PET-MAD relaxed them, and then, with every mass set to 25 u, melted the middle of the stack at 5000 K, held it at 3200 K for 4.5 ps, cooled it to 1400 K in 9 ps and then to 100 K, and relaxed it. r²SCAN at 500 eV (PAW, Γ point, dipole correction) then relaxed it for up to 12 steps, towards 0.12 eV/Å. Atoms tagged 0 stayed where the potentials put them, and those tagged 2 moved as one body. The undoped stacks' and crystalline oxides' values were calculated beforehand in the DFT code, with the same PAW files. A threshold shift is the vacuum step of a blank, which is the same stack with a layer of HfO₂, less this stack's.", "check_against_measurements": "This method missed its check: for six elements, differences between mean shifts were 0.32 V off, where 0.25 was allowed and predicting no change gives 0.44. That supports a large change's direction, and not its size. The other quantities are unchecked. Measured with Sc alone, in other stacks: −0.05 V for a whole film of its oxide, with fixed charge taken out (Adachi et al., ECS Transactions 11(4), 157, 2007). No measured shift was compared for V.", "limits": "There is no silicon channel, gate metal or fixed charge, and the layer was put at the interface by hand. The potentials have no explicit long-range electrostatics. PET-MAD's energies favour large dipoles more than r²SCAN's do, so it probably exaggerates differences between layers. The slab's free faces can set its gap. The melt's height is fixed by an assumed volume for each oxide, which the added thickness mostly repeats.", "note": "This is one small glass. Its step scatters from glass to glass by 0.6 to 1.2 V, depending on the layer, so only the mean of many is a prediction. A state's shares are as the DFT code divides it among the atoms, and another division would give other shares.", "zero_of_the_shifts": "The blank only adds HfO₂ to HfO₂, which should shift nothing, yet its vacuum step lies 0.26 ± 0.05 V from that of the stack with no layer, for an unknown cause. So the zero of these shifts is unsure by about that much, and those from the blank were mostly more negative than the measured ones. This layer's mean shift is negative from the blank and positive from the stack with no layer, so the calculation doesn't show which way it moves a threshold.", "threshold_shift_of_all_cells_V": {"mean": -0.174, "standard_error": 0.071, "cells": 126, "mean_from_the_stack_with_no_layer": 0.092}, "r2SCAN": {"vacuum_step_hafnia_less_silica_eV": -1.876, "slab_gap_eV": 3.036, "highest_filled_state_shares": {"O": 0.94, "Si": 0.02, "Hf": 0.0, "V": 0.0, "Sc": 0.03}, "lowest_empty_state_shares": {"O": 0.28, "Si": 0.02, "Hf": 0.01, "V": 0.69, "Sc": 0.01}, "threshold_shift_V": -0.048, "largest_force_left_eV_per_angstrom": 0.095, "dopants": {"Sc": {"effective_coordination_number": 5.08, "oxygen_bond_angstrom": 2.089, "share_of_its_oxygens_on_Si": 0.41, "share_of_its_oxygens_on_Hf": 0.29}, "V": {"effective_coordination_number": 3.86, "oxygen_bond_angstrom": 1.715, "share_of_its_oxygens_on_Si": 0.19, "share_of_its_oxygens_on_Hf": 0.5}}, "Si_O_Si_bridges": 43, "oxygens_on_one_Si": 10, "O_O_bonds": 0}, "structure_from_the_learned_potentials": {"cell_angstrom": [10.5, 10.5, 29.0], "elements": "O O O O O Si O Si O O O O Si O Si O Si O Si O O O O Si O Si Si Si O Si O O O Si O Si Si O Si Si O O Si O O Si O Si O O O O O O O Si Si O O O O Si O O O O O O Si O O Si O O O O Hf O Hf Hf Hf Hf O O O O O O O Hf O O O O O O Hf O Hf Hf O O O O O O Hf O O O O Hf O Hf O O O Hf O Hf O O O O Hf O O O O O Hf Hf Hf O O Hf Hf O O Hf O Hf Hf Hf O O V O O O O O O O Sc O O O V V O O Sc Sc O V O Sc", "tags": "111010001010100110011111111010010001111111010010001100111010000001000010112111222221212221211121221211112122112121212222221122122212111112112112111111111111111111111111", "positions_angstrom": [[3.997, 1.955, 9.966], [2.487, 7.718, 9.76], [5.632, 6.005, 11.213], [7.817, 4.798, 7.825], [8.102, 5.908, 11.936], [1.522, 1.25, 6.074], [5.402, 3.393, 7.568], [4.64, 0.647, 6.206], [2.36, 0.653, 16.288], [2.52, 8.545, 5.254], [4.032, 4.748, 9.572], [1.077, 5.396, 6.555], [4.439, 0.538, 9.327], [9.558, 6.74, 7.786], [8.636, 4.002, 6.669], [9.288, 1.312, 9.335], [2.871, 7.58, 11.337], [3.071, 0.876, 5.96], [10.462, 2.067, 8.428], [4.22, 8.4, 11.641], [1.715, 8.139, 12.302], [7.5, 6.715, 9.481], [3.612, 1.142, 12.471], [8.226, 1.29, 15.232], [8.984, 3.262, 11.423], [1.431, 8.699, 13.815], [5.582, 9.251, 11.635], [1.106, 8.886, 5.972], [9.013, 6.412, 16.493], [4.436, 5.568, 5.573], [0.708, 10.421, 5.512], [0.558, 2.819, 9.746], [4.964, 9.688, 5.572], [10.241, 6.297, 6.367], [1.336, 2.779, 5.469], [0.1, 1.112, 13.313], [4.36, 5.053, 11.113], [10.431, 1.073, 11.718], [3.617, 2.418, 11.502], [9.875, 2.129, 10.659], [3.117, 5.974, 11.731], [9.596, 5.239, 9.905], [2.011, 4.146, 6.101], [5.338, 2.624, 16.917], [1.316, 8.785, 7.598], [4.153, 4.334, 8.053], [10.414, 5.184, 12.558], [5.995, 3.208, 6.044], [0.04, 7.7, 5.589], [4.352, 5.691, 7.194], [2.428, 6.121, 16.551], [0.959, 10.293, 13.699], [7.597, 3.036, 5.938], [9.241, 5.176, 5.7], [3.07, 10.167, 9.199], [9.284, 4.875, 11.452], [7.026, 6.744, 11.017], [9.753, 3.099, 7.41], [1.089, 2.279, 13.863], [5.626, 4.54, 5.179], [3.855, 8.33, 7.493], [4.02, 8.399, 5.863], [4.667, 7.1, 5.127], [5.421, 1.825, 5.44], [1.115, 1.322, 7.619], [5.467, 10.328, 10.41], [2.792, 3.655, 7.454], [5.012, 0.698, 7.79], [2.661, 8.774, 8.516], [3.067, 4.83, 5.059], [4.693, 3.653, 11.846], [8.626, 5.834, 8.755], [4.06, 0.251, 18.181], [9.088, 1.677, 16.506], [2.237, 2.057, 23.939], [5.792, 5.59, 20.434], [3.931, 9.453, 19.805], [5.615, 0.348, 20.32], [7.486, 8.455, 23.512], [2.235, 5.868, 22.417], [0.486, 8.456, 23.515], [0.486, 3.204, 23.515], [7.487, 6.982, 22.124], [9.257, 0.411, 20.237], [0.486, 9.706, 21.93], [2.231, 0.339, 20.133], [0.487, 1.733, 22.125], [5.737, 7.31, 23.939], [0.487, 4.456, 21.932], [5.734, 7.281, 17.802], [9.234, 9.749, 23.886], [4.213, 5.892, 18.466], [2.211, 5.358, 20.158], [7.362, 0.809, 18.489], [9.235, 2.057, 23.938], [9.047, 3.166, 19.956], [3.987, 8.454, 23.516], [7.485, 1.732, 22.124], [5.498, 1.654, 18.696], [5.735, 5.868, 22.417], [9.136, 1.194, 13.909], [3.578, 2.689, 19.071], [7.329, 6.122, 18.519], [5.693, 8.409, 19.596], [2.236, 7.308, 23.941], [9.172, 8.456, 20.03], [5.735, 0.619, 22.414], [9.236, 7.308, 23.94], [4.747, 0.544, 15.241], [3.67, 8.263, 17.906], [3.984, 4.454, 21.933], [0.502, 9.485, 19.789], [7.486, 9.705, 21.929], [2.278, 6.844, 18.562], [3.984, 9.704, 21.931], [5.942, 3.222, 19.795], [2.234, 9.75, 23.889], [2.235, 0.619, 22.415], [0.486, 6.982, 22.126], [9.236, 0.62, 22.413], [5.736, 2.059, 23.939], [5.735, 4.5, 23.891], [7.658, 7.801, 14.32], [9.31, 5.732, 20.15], [7.486, 3.204, 23.515], [3.986, 1.732, 22.126], [0.539, 7.971, 18.297], [3.986, 6.981, 22.128], [7.484, 4.455, 21.932], [2.233, 4.499, 23.892], [7.488, 4.527, 19.754], [9.236, 5.869, 22.416], [7.453, 9.628, 19.72], [6.946, 2.213, 14.769], [8.178, 4.677, 14.943], [2.176, 1.476, 18.102], [4.194, 4.458, 19.843], [9.235, 4.498, 23.888], [2.296, 8.234, 20.095], [9.318, 1.656, 18.517], [5.736, 9.75, 23.888], [0.287, 4.287, 19.867], [9.13, 7.177, 18.455], [3.986, 3.204, 23.516], [3.947, 2.911, 14.552], [5.562, 8.491, 16.022], [7.718, 5.106, 16.482], [0.598, 4.9, 15.012], [7.606, 10.269, 15.411], [2.254, 3.284, 11.669], [0.391, 0.28, 18.246], [7.649, 8.506, 17.985], [0.675, 2.68, 18.812], [2.8, 8.963, 14.643], [3.686, 9.565, 16.325], [6.869, 8.296, 11.364], [2.126, 3.38, 16.806], [0.272, 7.788, 14.422], [6.651, 9.023, 14.697], [1.366, 4.831, 16.553], [5.893, 9.659, 13.207], [0.545, 5.348, 18.106], [2.801, 1.04, 14.284], [1.521, 4.168, 13.18], [7.94, 3.839, 17.712], [5.257, 2.169, 15.297], [6.17, 5.801, 16.339], [9.511, 6.298, 14.447]]}, "structure_after_r2SCAN": {"cell_angstrom": [10.5, 10.5, 29.0], "elements": "O O O O O Si O Si O O O O Si O Si O Si O Si O O O O Si O Si Si Si O Si O O O Si O Si Si O Si Si O O Si O O Si O Si O O O O O O O Si Si O O O O Si O O O O O O Si O O Si O O O O Hf O Hf Hf Hf Hf O O O O O O O Hf O O O O O O Hf O Hf Hf O O O O O O Hf O O O O Hf O Hf O O O Hf O Hf O O O O Hf O O O O O Hf Hf Hf O O Hf Hf O O Hf O Hf Hf Hf O O V O O O O O O O Sc O O O V V O O Sc Sc O V O Sc", "tags": "111010001010100110011111111010010001111111010010001100111010000001000010112111222221212221211121221211112122112121212222221122122212111112112112111111111111111111111111", "positions_angstrom": [[3.995, 1.961, 9.951], [2.485, 7.715, 9.753], [5.668, 5.976, 11.251], [7.817, 4.798, 7.825], [8.144, 5.949, 11.954], [1.522, 1.25, 6.074], [5.402, 3.393, 7.568], [4.64, 0.647, 6.206], [2.261, 0.784, 16.258], [2.52, 8.545, 5.254], [4.06, 4.75, 9.573], [1.077, 5.396, 6.555], [4.435, 0.541, 9.319], [9.558, 6.74, 7.786], [8.636, 4.002, 6.669], [9.246, 1.317, 9.282], [2.88, 7.578, 11.326], [3.071, 0.876, 5.96], [10.462, 2.067, 8.428], [4.23, 8.394, 11.622], [1.728, 8.147, 12.292], [7.501, 6.709, 9.496], [3.565, 1.137, 12.437], [8.094, 1.394, 15.195], [8.879, 3.278, 11.366], [1.37, 8.735, 13.775], [5.578, 9.262, 11.617], [1.106, 8.886, 5.972], [8.957, 6.527, 16.451], [4.436, 5.568, 5.573], [0.708, 10.421, 5.512], [0.512, 2.811, 9.767], [4.964, 9.688, 5.572], [10.241, 6.297, 6.367], [1.336, 2.779, 5.469], [-0.028, 1.122, 13.275], [4.377, 5.049, 11.116], [10.282, 1.069, 11.688], [3.598, 2.422, 11.481], [9.774, 2.133, 10.621], [3.14, 5.983, 11.719], [9.603, 5.25, 9.901], [2.011, 4.146, 6.101], [5.208, 2.737, 16.818], [1.316, 8.785, 7.598], [4.153, 4.334, 8.053], [10.42, 5.109, 12.545], [5.995, 3.208, 6.044], [0.04, 7.7, 5.589], [4.352, 5.691, 7.194], [2.364, 6.307, 16.511], [0.836, 10.302, 13.627], [7.597, 3.036, 5.938], [9.241, 5.176, 5.7], [3.069, 10.167, 9.2], [9.281, 4.87, 11.438], [7.037, 6.751, 11.034], [9.753, 3.099, 7.41], [0.984, 2.273, 13.812], [5.626, 4.54, 5.179], [3.855, 8.33, 7.493], [4.02, 8.399, 5.863], [4.667, 7.1, 5.127], [5.421, 1.825, 5.44], [1.115, 1.322, 7.619], [5.474, 10.332, 10.39], [2.792, 3.655, 7.454], [5.012, 0.698, 7.79], [2.661, 8.774, 8.516], [3.067, 4.83, 5.059], [4.686, 3.638, 11.838], [8.626, 5.834, 8.755], [3.971, 0.428, 18.131], [8.94, 1.847, 16.46], [2.149, 2.26, 23.896], [5.698, 5.788, 20.385], [3.838, 9.645, 19.768], [5.512, 0.548, 20.274], [7.398, 8.658, 23.469], [2.147, 6.072, 22.374], [0.398, 8.659, 23.472], [0.399, 3.408, 23.471], [7.399, 7.185, 22.081], [9.172, 0.611, 20.194], [0.398, 9.91, 21.887], [2.14, 0.534, 20.084], [0.399, 1.936, 22.082], [5.649, 7.513, 23.895], [0.399, 4.66, 21.889], [5.622, 7.431, 17.781], [9.146, 9.952, 23.842], [4.11, 6.06, 18.432], [2.118, 5.556, 20.131], [7.265, 0.992, 18.462], [9.147, 2.26, 23.895], [8.959, 3.358, 19.929], [3.899, 8.658, 23.472], [7.397, 1.935, 22.081], [5.4, 1.839, 18.636], [5.648, 6.072, 22.373], [9.022, 1.236, 13.894], [3.491, 2.86, 19.05], [7.252, 6.304, 18.481], [5.605, 8.599, 19.559], [2.148, 7.511, 23.898], [9.073, 8.65, 19.984], [5.647, 0.822, 22.371], [9.148, 7.511, 23.897], [4.642, 0.653, 15.173], [3.581, 8.436, 17.899], [3.896, 4.658, 21.89], [0.404, 9.679, 19.747], [7.398, 9.909, 21.885], [2.177, 7.026, 18.54], [3.896, 9.908, 21.888], [5.852, 3.422, 19.711], [2.146, 9.953, 23.846], [2.147, 0.823, 22.372], [0.398, 7.186, 22.082], [9.148, 0.823, 22.37], [5.648, 2.262, 23.896], [5.647, 4.704, 23.848], [7.571, 7.878, 14.348], [9.238, 5.926, 20.096], [7.398, 3.407, 23.472], [3.898, 1.936, 22.082], [0.446, 8.154, 18.266], [3.898, 7.184, 22.085], [7.396, 4.659, 21.888], [2.145, 4.702, 23.848], [7.4, 4.718, 19.724], [9.148, 6.072, 22.372], [7.354, 9.816, 19.673], [6.812, 2.298, 14.693], [8.079, 4.776, 14.941], [2.084, 1.661, 18.048], [4.105, 4.636, 19.81], [9.148, 4.701, 23.845], [2.202, 8.423, 20.066], [9.22, 1.85, 18.473], [5.648, 9.953, 23.845], [0.193, 4.469, 19.828], [9.027, 7.383, 18.4], [3.898, 3.407, 23.473], [3.755, 2.99, 14.462], [5.448, 8.605, 15.995], [7.634, 5.262, 16.473], [0.547, 4.988, 14.995], [7.497, 10.37, 15.416], [2.244, 3.295, 11.652], [0.288, 0.468, 18.202], [7.557, 8.692, 17.936], [0.577, 2.875, 18.744], [2.714, 9.107, 14.612], [3.594, 9.708, 16.312], [6.869, 8.303, 11.381], [2.108, 3.545, 16.778], [0.219, 7.812, 14.369], [6.568, 9.108, 14.692], [1.331, 4.991, 16.526], [5.85, 9.724, 13.183], [0.5, 5.507, 18.057], [2.676, 1.015, 14.207], [1.538, 4.133, 13.205], [7.861, 4.008, 17.702], [5.108, 2.287, 15.193], [6.08, 5.955, 16.336], [9.452, 6.321, 14.406]]}, "run_times": ["melt and quench of 2 cells with the learned potential PET-MAD, 64 runs (168 atoms): 1,994 to 5,073 s each on 4 vCPUs (AMD EPYC, Intel Xeon).", "r²SCAN relaxation, 128 runs (168 atoms): 128 to 999 s each on 16 vCPUs (AMD EPYC, Intel Xeon).", "HSE06 single point, 4 runs (168 atoms): 721 to 1,553 s each on 16 vCPUs (AMD EPYC, Intel Xeon)."]}